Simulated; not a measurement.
{"formula": "CuCoMnO4", "space_group": "C222_1", "property": "magnetic ground state among collinear orders", "method": {"name": "r²SCAN+U (U = 3 eV on Cu, 2.3 eV on Co and 1.7 eV on Mn)", "program": "dft", "known_error": "On oxides and halides with a U in our tests, it told rightly whether a magnet has a net moment or is an antiferromagnet in 158 of 184, missed measured ordered moments by 0.3 μB on average, and gave an order to 10 of 11 that really have none. Its competing phases and elements may have used any of our builds. Put on one zero, their energies agreed within 0.13 meV per atom in nine of ten, but about one magnetic run in fifty ended in another state."}, "notes": ["The moments are spins alone, and a site's is that within a sphere whose radius is about 0.4 of its atom's shortest bond.", "A label such as Co1 counts that element's sites, in the structure's order.", "In our tests on ten oxides and oxychlorides of divalent Cu, the gap in r²SCAN with a U missed measured ones by 0.4 eV on average, and was from 1.0 too narrow to 0.4 too wide.", "Where Cu is beyond divalent, the gap and the moments can be false: r²SCAN with a U gave both to LaCuO₃, whose films are paramagnetic metals (Wang et al., arXiv:2504.07369, 2025).", "With a U, an order of the d orbitals can distort a crystal far more than it really does."], "caution": "Some of these results are doubtful; see the notes after them.", "structure": {"cell": {"a": 8.165, "b": 8.683, "c": 8.12}, "sites": [["Cu", "8c", 0.1234, 0.1284, 0.1234], ["Co", "4a", 0.7628, 0, 0], ["Co", "4b", 0, 0.7412, 0.25], ["Mn", "8c", 0.1274, 0.3793, 0.3726], ["O", "8c", 0.1094, 0.3895, 0.1429], ["O", "8c", 0.114, 0.1582, 0.372], ["O", "8c", 0.1347, 0.3969, 0.6094], ["O", "8c", 0.1446, 0.129, 0.878]], "relaxed_in": "r²SCAN+U (U = 3 eV on Cu, 2.3 eV on Co and 1.7 eV on Mn)", "starting_structure": "a calculated one from the Open Quantum Materials Database"}, "values": {"magnetic_order": "antiferromagnetic", "kind_of_order_is_decided_in_this_method": true, "net_moment_μB_per_formula_unit": 0.0, "site_moments_μB": {"Cu": [0.69, -0.69], "Co1": [2.49, -2.49], "Co2": [2.48, -2.48], "Mn": [2.61, -2.61], "O2": [0.17, -0.17, 0.11, -0.11], "O3": [0.11, -0.11], "O1": [0.05, -0.05, 0.02, -0.02]}, "list_of_orders": [{"order": "Cu and Co opposed to Mn (spins opposed in none of the Mn–Mn pairs at 2.90 Å, all of the Cu–Mn pairs at 2.92 Å and none of the Co–Cu pairs at 3.35 Å)", "energy_meV_per_magnetic_atom": -33}, {"order": "spins opposed in none of the Mn–Mn pairs at 2.90 Å, 3/4 of the Cu–Mn pairs at 2.92 Å and 1/4 of the Co–Cu pairs at 3.35 Å", "energy_meV_per_magnetic_atom": -31}, {"order": "the ground state's order (spins opposed in half of the Mn–Mn pairs at 2.90 Å, half of the Cu–Mn pairs at 2.92 Å and 3/4 of the Co–Cu pairs at 3.35 Å)", "energy_meV_per_magnetic_atom": -31}, {"order": "Co opposed to Cu and Mn (spins opposed in none of the Mn–Mn pairs at 2.90 Å, none of the Cu–Mn pairs at 2.92 Å and all of the Co–Cu pairs at 3.35 Å)", "energy_meV_per_magnetic_atom": -30}, {"order": "spins opposed in all of the Mn–Mn pairs at 2.90 Å, 1/4 of the Cu–Mn pairs at 2.92 Å and 3/4 of the Co–Cu pairs at 3.35 Å", "energy_meV_per_magnetic_atom": -26}, {"order": "Co and Mn opposed to Cu (spins opposed in none of the Mn–Mn pairs at 2.90 Å, all of the Cu–Mn pairs at 2.92 Å and all of the Co–Cu pairs at 3.35 Å)", "energy_meV_per_magnetic_atom": -23}, {"order": "parallel spins", "energy_meV_per_magnetic_atom": 0}]}, "ground_state": {"method": "r²SCAN+U", "program": "dft", "energy_above_hull_meV_per_atom": 24}, "notes_on_the_results": {"notes": ["By their coarse meshes of k-points, the list's energies can be several meV off.", "The crystal's relaxation began in space group P4_122 with 28 atoms in the primitive cell, and didn't keep that symmetry.", "Spins are parallel out to 2.88 Å, and opposed in all of the Mn–Mn pairs at 2.95 Å and in all of the Cu–Mn pairs at 2.98 Å.", "This is the lowest state found from 68 collinear starts. The list's distances and energies, per Cu or Co or Mn atom, are from rougher runs with fewer k-points, on the structure to which parallel spins first relaxed. With the two compared states relaxed and with the full k-points, this state lies 33 meV per Cu or Co or Mn atom below parallel spins. The order that is lowest in the list was relaxed too, and ended clearly higher. The list leaves out further states, from −30 up.", "Parallel spins gain 18.7 meV per Cu or Co or Mn atom by a distortion that changes the crystal's symmetry, to which an opposed order led, and the comparison allows for that.", "The electrons with a U may settle in several states, and this is the lowest that a search found in this cell. The orbitals with a U have less symmetry than the starting structure, and the atoms were free to follow."]}}